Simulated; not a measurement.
{"formula": "Ca3AgGe3", "space_group": "Cmcm", "property": "electric field gradients and quadrupole couplings", "method": {"name": "r²SCAN", "program": "dft", "known_error": "In our tests on 74 crystals, 83 quadrupole couplings of various elements lay typically 10% from the measured ones, and within 25% four times in five, though small ones can be far off."}, "notes": ["The gradients are for atoms at rest. Vzz is the tensor's principal value of largest size. A coupling is the size of eQVzz/h, for the isotope's tabulated quadrupole moment Q (Stone, IAEA, INDC(NDS)-0833, 2021). A site's number counts its element's sites in the structure's order."], "caution": "Some of these results are doubtful; see the notes after them.", "structure": {"cell": {"a": 4.344, "b": 10.742, "c": 14.134}, "sites": [["Ca", "4c", 0, 0.015, 0.25], ["Ca", "8f", 0, 0.296, 0.1022], ["Ag", "4a", 0, 0, 0], ["Ge", "4c", 0, 0.7257, 0.25], ["Ge", "8f", 0, 0.4123, 0.5996]], "relaxed_in": "r²SCAN", "starting_structure": "a calculated one from the Alexandria database"}, "values": {"sites": {"Ca1": {"Vzz_1e21_V_per_m2": 0.26, "asymmetry": 0.9, "Vzz_axis": "along c", "isotope": "43Ca", "quadrupole_coupling_size_MHz": 0.252, "highest_NQR_line_MHz": 0.049}, "Ca2": {"Vzz_1e21_V_per_m2": -1.34, "asymmetry": 0.89, "Vzz_axis": "at 48° to its shortest bond (to Ge)", "isotope": "43Ca", "quadrupole_coupling_size_MHz": 1.33, "highest_NQR_line_MHz": 0.26}, "Ag": {"Vzz_1e21_V_per_m2": 14.2, "asymmetry": 0.03}, "Ge1": {"Vzz_1e21_V_per_m2": 8.18, "asymmetry": 0.97, "isotope": "73Ge", "quadrupole_coupling_size_MHz": 38.7, "highest_NQR_line_MHz": 5.94}, "Ge2": {"Vzz_1e21_V_per_m2": -13.7, "asymmetry": 0.53, "isotope": "73Ge", "quadrupole_coupling_size_MHz": 64.9, "highest_NQR_line_MHz": 10.6}}}, "ground_state": {"method": "r²SCAN", "program": "dft", "energy_above_hull_meV_per_atom": 41, "magnetic_order": "none"}, "notes_on_the_results": {"notes": ["At Ca1, a coarser mesh of k-points changes the gradient by 7%.", "At Ag, Ge1 and Ge2, a coarser mesh of k-points may change the gradient by up to a quarter, or by 0.04 × 10²¹ V/m² where it is small.", "Where the asymmetry is near 1, Vzz's sign and axis say little."]}, "run_times": {"this_property": ["r²SCAN single point with electric field gradients, 2 runs (14 atoms): 22 s (288 k-points) and 39 s (648 k-points) on 16 vCPUs (Intel Xeon)."]}}